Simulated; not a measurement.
{"formula": "In2TeSe2", "space_group": "C2/m", "property": "electric field gradients and quadrupole couplings", "method": {"name": "r²SCAN+rVV10", "program": "dft", "known_error": "In our tests on 74 crystals, 83 quadrupole couplings of various elements lay typically 10% from the measured ones, and within 25% four times in five, though small ones can be far off."}, "notes": ["The gradients are for atoms at rest. Vzz is the tensor's principal value of largest size. A coupling is the size of eQVzz/h, for the isotope's tabulated quadrupole moment Q (Stone, IAEA, INDC(NDS)-0833, 2021). A site's number counts its element's sites in the structure's order.", "Spin–orbit coupling is left out, which can move the gradients at and beside In and Te. In our tests it moved some heavy elements' by next to nothing, and Bi's in Bi₂Se₃ by over half.", "The remaining notes are on the crystal's structure and ground state.", "Without spin–orbit coupling, a narrow gap in r²SCAN+rVV10 of a compound of Sb, Te, Hg or Tl can be too wide as well as too narrow."], "caution": "Some of these results are doubtful; see the notes after them.", "structure": {"cell": {"a": 20.822, "b": 4.094, "c": 6.855, "beta": 93.17}, "sites": [["In", "4i", 0.1149, 0, 0.4701], ["In", "4i", 0.3468, 0, 0.9632], ["Te", "4i", 0.2291, 0, 0.2601], ["Se", "4i", 0.0944, 0, 0.8339], ["Se", "4i", 0.4425, 0, 0.7037]], "relaxed_in": "r²SCAN+rVV10", "starting_structure": "a calculated one from the Alexandria database"}, "values": {"sites": {"In1": {"Vzz_1e21_V_per_m2": 7.12, "asymmetry": 0.81, "Vzz_axis": "at 89° to its shortest bond (to Se)", "isotope": "115In", "quadrupole_coupling_size_MHz": 133, "highest_NQR_line_MHz": 20.9}, "In2": {"Vzz_1e21_V_per_m2": 7.38, "asymmetry": 0.15, "Vzz_axis": "towards a neighbouring Se", "isotope": "115In", "quadrupole_coupling_size_MHz": 138, "highest_NQR_line_MHz": 22.9}, "Te": {"Vzz_1e21_V_per_m2": 16.4, "asymmetry": 0.27}, "Se1": {"Vzz_1e21_V_per_m2": -18.1, "asymmetry": 0.58}, "Se2": {"Vzz_1e21_V_per_m2": -8.97, "asymmetry": 0.61}}}, "ground_state": {"method": "r²SCAN+rVV10", "program": "dft", "energy_above_hull_meV_per_atom": 43, "magnetic_order": "none"}, "notes_on_the_results": {"notes": ["By Löwdin's projections, In1's p orbital along the axis of Vzz holds 0.52 electrons, and the two across it 0.54 each on average; In2's p orbital along the axis of Vzz holds 0.51 electrons, and the two across it 0.57 each on average. These counts move charge from anions to cations, so they compare only between sites with like neighbours, and to about 0.03 electron. In our tests an imbalance of under 0.2 electron followed the gradient poorly.", "Where the asymmetry is near 1, Vzz's sign and axis say little.", "The remaining notes are on the crystal's structure and ground state.", "Another structure of this formula, one built by analogy with a form of Ga₂TeSe₂, in space group I4_1md, lies 34 meV per atom below the crystal."]}, "run_times": {"this_property": ["r²SCAN+rVV10 single point with electric field gradients (10 atoms, 144 k-points): 11 s on 16 vCPUs (AMD EPYC).", "r²SCAN+rVV10 single point (10 atoms, 144 k-points): 12 s on 16 vCPUs (AMD EPYC).", "Together these used 6.1 vCPU-minutes."]}}